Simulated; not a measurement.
{"formula": "K3NaIrO6", "space_group": "R-3c", "property": "band gap", "method": {"name": "HSE06, without phonons or spin–orbit coupling", "program": "dft", "known_error": "In our one test on a magnet of a 4d or 5d metal HSE06's gap was about 2 eV wider than the measured one, and in 44 magnetic insulators of 3d metals it missed by 0.7 eV on average."}, "notes": ["Whether the gap is direct is judged in the zone of the magnetic cell, which is twice as large as the crystal's primitive cell and folds its bands.", "HSE06 with spin–orbit coupling isn't set up here for magnets.", "Spin–orbit coupling, which is left out, may change this gap.", "An atomic sphere holds only a third to three quarters of a 4d or 5d ion's spin.", "The remaining notes are on the crystal's structure and ground state.", "The magnetic orders were compared without spin–orbit coupling, which is strong on Ir, and can change which is lowest.", "r²SCAN can choose the wrong magnetic order, or give one to a crystal that really has none."], "caution": "Some of these results are doubtful; see the notes after them.", "structure": {"cell": {"a": 10.155, "c": 11.671}, "sites": [["K", "18e", 0.354, 0, 0.25], ["Na", "6a", 0, 0, 0.25], ["Ir", "6b", 0, 0, 0], ["O", "36f", 0.0169, 0.1579, 0.4066]], "relaxed_in": "r²SCAN", "starting_structure": "a calculated one from the Open Quantum Materials Database"}, "values": {"band_gap_eV": 1.3, "gap_type": "indirect", "least_direct_gap_eV": 1.34, "band_gap_with_spin_orbit_eV": null, "sizes_of_the_largest_moments_within_atomic_spheres_μB": {"Ir": 0.46, "O": 0.34}}, "ground_state": {"method": "r²SCAN", "program": "dft", "energy_above_hull_meV_per_atom": 23, "band_gap_eV": 0.06, "band_gap_with_spin_orbit_eV": 0.0, "magnetic_order": "antiferromagnetic", "kind_of_order_is_decided_in_this_method": false}, "notes_on_the_results": {"notes": ["HSE06 can hold up moments and open a false gap in a compound of a 4d or 5d metal that is really a metal, as many ruthenates and molybdates are.", "The remaining notes are on the crystal's structure and ground state.", "The magnetic order is undecided, since the lowest states are too close to rank with confidence.", "In its magnetic order, a distortion shifts atoms by up to 0.01 Å, which is averaged out in the structure that is given."]}, "run_times": {"this_property": ["HSE06 single point with band energies, 2 runs (44 atoms, 12 k-points, spin-polarised): 20 min (bands at 6 k-points) and 23 min (bands at 5 k-points) on 32 vCPUs (AMD EPYC)."]}}